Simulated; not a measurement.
{"formula": "SrCaZn2In2", "space_group": "P-3m1", "property": "plasma frequency and Fermi velocity", "method": {"name": "r²SCAN", "program": "The DFT code and BoltzTraP2 26.3.1", "known_error": "In our tests on 28 metals, its plasma frequencies missed the measured ones by 13% in the median and were mostly too high, most of all in the magnets Fe and FeSn, at 1.7 and 2.6 times the measured."}, "notes": ["BoltzTraP2 interpolated the bands from 173 irreducible k-points. The sums over the Fermi surface are at 300 K, without spin–orbit coupling. The plasma frequency is Drude's, unscreened. All electrons are taken to have one mean free path λ, which isn't calculated. Correlations that make electrons heavier are left out."], "structure": {"cell": {"a": 4.763, "c": 7.797}, "sites": [["Sr", "1a", 0, 0, 0], ["Ca", "1b", 0, 0, 0.5], ["Zn", "2d", "1/3", "2/3", 0.2944], ["In", "2d", "1/3", "2/3", 0.7136]], "relaxed_in": "r²SCAN", "starting_structure": "a calculated one from the Alexandria database"}, "values": {"plasma_frequency_eV": 3.86, "rms_fermi_velocity_1e5_m_per_s": 7.06, "resistivity_times_mean_free_path_1e-16_ohm_m2": 24.8, "lowest_plasma_frequency_eV": 3.75, "highest_plasma_frequency_eV": 3.91, "resistivity_times_mean_free_path_along_best_axis_1e-16_ohm_m2": 24.5, "resistivity_times_mean_free_path_along_worst_axis_1e-16_ohm_m2": 24.9}, "ground_state": {"method": "r²SCAN", "program": "dft", "energy_above_hull_meV_per_atom": 9, "magnetic_order": "none"}, "notes_on_the_results": {"notes": ["The plasma frequency is 3.91 eV in the ab plane and 3.75 along c, with a root mean square of 3.86. On their own k-mesh, these sums have 0.29 states per eV and atom at the Fermi level.", "The resistivity times λ is 24.9 × 10⁻¹⁶ Ω m² in the ab plane and 24.5 along c, with a harmonic mean of 24.8."]}, "run_times": {"this_property": ["r²SCAN single point with band energies, 2 runs (6 atoms, 320 k-points): 13 s (bands at 69 k-points) and 17 s (bands at 173 k-points) on 4 vCPUs (AMD EPYC).", "r²SCAN single point with band energies (6 atoms, 320 k-points, bands at 320 k-points): 11 s on 16 vCPUs (AMD EPYC).", "BoltzTraP2, band interpolation and Boltzmann transport, 2 runs (6 atoms, 6 bands): 9 s (69 irreducible k-points) and 10 s (173 irreducible k-points) on 4 vCPUs (AMD EPYC).", "Together these used 6.2 vCPU-minutes."]}}